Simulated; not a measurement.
{"formula": "Hf3Ni4Sb4", "space_group": "I-42m", "property": "large polarons", "method": {"name": "r²SCAN, by Fröhlich's model and Feynman's solution of it, from the band masses, the Born charges and the vibrations at Γ", "program": "dft", "known_error": "In our tests on six simple semiconductors and halides, the electrons' coupling lay within 20% of the value that follows from measurements in five (listed by Devreese, arXiv:cond-mat/0004497) and was half of it in CuCl (whose measured phonon we took from memory), and holes, edges of d or f bands and compounds of Pb, Bi or Po weren't tested."}, "notes": ["Spin–orbit coupling is left out. Where an edge is made of the levels of Hf or Sb, other than s levels, it can change that carrier's mass severalfold, and the other values change with the mass.", "Masses are in electron masses, at the polar phonons' energy from each band edge, and α is the Fröhlich coupling. The model leaves out short-range forces, which can trap a carrier whatever its α.", "Here k is in the reciprocal vectors of the cell that is given."], "caution": "Some of these results are doubtful; see the notes after them.", "values": {"electron_frohlich_coupling": 0.205, "electron_polaron_binding_meV": 6.1, "electron_polaron_mass_m_e": 0.83, "hole_frohlich_coupling": null, "hole_polaron_binding_meV": null, "hole_polaron_mass_m_e": null, "mean_longitudinal_polar_phonon_meV": 30}, "structure": {"cell": {"a": 6.04, "c": 11.932}, "sites": [["Hf", "2a", 0, 0, 0], ["Hf", "4d", 0, 0.5, 0.25], ["Ni", "8i", 0.2393, 0.2393, 0.1292], ["Sb", "4c", 0, 0.5, 0], ["Sb", "4e", 0, 0, 0.2627]], "relaxed_in": "r²SCAN", "starting_structure": "a calculated one from the Open Quantum Materials Database"}, "ground_state": {"method": "r²SCAN", "program": "dft", "energy_above_hull_meV_per_atom": 0, "magnetic_order": "none"}, "notes_on_the_results": {"notes": ["ε∞ is 17.44 and ε₀ is 21.0, and 1/ε∞ − 1/ε₀, as a mean over directions, is 0.00980. The longitudinal polar modes that screen most lie at about 30 meV.", "Electrons, at a point near k = (0.08, 0, 1): the conductivity mass is 0.79, and α uses ⟨√m⟩² = 0.95. Summed over the polar modes, α is 0.21, and with a mean phonon of 30 meV the length √(ħ/2mω) is 11.6 Å. The polaron is bound by 6.1 meV, and its mass is 0.83. With the band's anisotropy, the coupling is taken to add to the polaron's mass as α = 0.25 would in a round band. By direction and band, the masses run from about 0.43 to 3.0 or more, so one mass stands for them only roughly.", "Holes, at Γ: the conductivity mass is 0.63, and α uses ⟨√m⟩² = 0.78, over 2 bands. Summed over the polar modes, α is 0.19, and with a mean phonon of 30 meV the length √(ħ/2mω) is 12.8 Å. The polaron is bound by 5.5 meV, and its mass is 0.65. By direction and band, the masses run from about 0.27 to 3.9 or more, so one mass stands for them only roughly. None of these numbers for the holes counts as a value, since in r²SCAN another valley at the zone-boundary point k = (0.5, 0.5, 0), or a flat stretch of the band, lies within 0.05 eV of their edge, and the model leaves that out.", "With so narrow a calculated gap, ε∞ and a light band's mass can be far off, and the polarons' values with them.", "The remaining notes are on the crystal's structure and ground state.", "Without spin–orbit coupling, a narrow gap in r²SCAN of a compound of Sb, Te, Hg or Tl can be too wide as well as too narrow."]}, "run_times": {"this_property": ["r²SCAN DFPT Γ-point phonons, permittivity and Born charges with their ground state (11 atoms, 5×5×5 k-mesh, further k-points of its own for the field's response): 3.6 min on 16 vCPUs (Intel Xeon).", "r²SCAN single point with band energies (11 atoms, 5×5×5 k-mesh, bands at 99 k-points): 11 s on 16 vCPUs (AMD EPYC).", "r²SCAN single point with band energies, 3 runs (11 atoms, 5×5×5 k-mesh): from 21 s (bands at 4 k-points) to 55 s (bands at 49 k-points) on 4 vCPUs (Intel Xeon), summing to 1.7 min.", "Together these used 67 vCPU-minutes."]}}